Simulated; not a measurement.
{"formula": "Y2BiSb", "space_group": "R-3m", "property": "plasma frequency and Fermi velocity", "method": {"name": "r²SCAN+rVV10", "program": "The DFT code and BoltzTraP2 26.3.1", "known_error": "In our tests on 28 metals, its plasma frequencies missed the measured ones by 13% in the median and were mostly too high, most of all in the magnets Fe and FeSn, at 1.7 and 2.6 times the measured."}, "notes": ["BoltzTraP2 interpolated the bands from 169 irreducible k-points. The sums over the Fermi surface are at 300 K, without spin–orbit coupling. The plasma frequency is Drude's, unscreened. All electrons are taken to have one mean free path λ, which isn't calculated. Correlations that make electrons heavier are left out."], "structure": {"cell": {"a": 4.409, "c": 21.614}, "sites": [["Y", "6c", 0, 0, 0.2483], ["Bi", "3a", 0, 0, 0], ["Sb", "3b", 0, 0, 0.5]], "relaxed_in": "r²SCAN+rVV10", "starting_structure": "a calculated one from the Alexandria database"}, "values": {"plasma_frequency_eV": 2.22, "rms_fermi_velocity_1e5_m_per_s": 7.04, "resistivity_times_mean_free_path_1e-16_ohm_m2": 71.6, "lowest_plasma_frequency_eV": 2.21, "highest_plasma_frequency_eV": 2.22, "resistivity_times_mean_free_path_along_best_axis_1e-16_ohm_m2": 71.5, "resistivity_times_mean_free_path_along_worst_axis_1e-16_ohm_m2": 71.9}, "ground_state": {"method": "r²SCAN+rVV10", "program": "dft", "energy_above_hull_meV_per_atom": 1, "magnetic_order": "none"}, "notes_on_the_results": {"notes": ["The plasma frequency is 2.22 eV in the ab plane and 2.21 along c, with a root mean square of 2.22. On their own k-mesh, these sums have 0.12 states per eV and atom at the Fermi level.", "The resistivity times λ is 71.5 × 10⁻¹⁶ Ω m² in the ab plane and 71.9 along c, with a harmonic mean of 71.6."]}, "run_times": {"this_property": ["r²SCAN+rVV10 single point with band energies, 2 runs (4 atoms, 392 k-points): 10 s (bands at 88 k-points) and 11 s (bands at 169 k-points) on 4 vCPUs (AMD EPYC).", "r²SCAN+rVV10 single point with band energies (4 atoms, 392 k-points, bands at 320 k-points): 6 s on 16 vCPUs (AMD EPYC).", "BoltzTraP2, band interpolation and Boltzmann transport, 2 runs (4 atoms, 4 bands): 6 s (169 irreducible k-points) and 8 s (88 irreducible k-points) on 4 vCPUs (AMD EPYC).", "Together these used 3.9 vCPU-minutes."]}}